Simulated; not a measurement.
{"material": "amorphous Si₅₉B₄₁ oxynitride with 21% N", "family": "silicate glasses and oxynitrides", "design": {"base": "Si", "second": "B", "second_percent": 41, "third": null, "third_percent": 0, "fourth": null, "fourth_percent": 0, "nitrogen": 21}, "nominal_atomic_percent": {"B": 15.62, "N": 13.0, "O": 48.9, "Si": 22.48}, "method": "The learned potential PET-MAD-S 1.6 cooled 6 melts of about 99 atoms (starting temperature 4200 to 4400 K) at 120 K/ps, with its pressure corrected to DFT's, to 45% of their starting temperature, and then to 300 K in a few ps. r²SCAN+rVV10 then relaxed each glass's atoms and volume at 0 K. Springs kept the hot anions from pairing. So fast a quench leaves more disorder than a real glass has, and the composition may really crystallise or unmix. VASP then calculated the cells in r²SCAN+rVV10 at one k-point, without spin. A cell counts as relaxed if no force is over 0.15 eV/Å. A learned potential proposes how the ions follow a strain or a field, and directions in which it slides are pinned. That can leave one cell's modulus a fifth too high. The moduli are Voigt's averages, an upper bound. Neighbours are counted within 1.32 times the cation's usual distance to its three nearest anions, and their means are over the cations. The mean bond length averages each kind of bond's median. The formation energy is from the elements' crystals and molecules, whose runs had their own cutoff and k-meshes, with no correction. The electrons' responses are plain r²SCAN's. The spectrum is of independent electrons on a finer mesh, with the empty bands raised by HSE06's shift. Tauc's line is fitted where α is 30,000 to 100,000 per cm, and no gap is given where it ends well below the cells' lowest transitions. The index is at 633 nm, from ε∞ in a finite field, with that spectrum's dispersion.", "check_against_measurements": {"summary": "Against measurements on dense films and bulk glasses of oxides and oxynitrides, this method's mean error, and its root-mean-square error in a change, were: density 1% low and 5% (45 cases); Young's modulus 18% low and 21% (29 cases); index 1% high and 3% (34 cases); dielectric constant κ 3% low and 37% (76 cases); Tauc gap 13% low and 23% (31 cases, and 1 with no value). Over amorphous materials of all sorts, they were 1% high and 2% for 50 bond lengths, and 1% high and 13% for 53 coordination numbers. No formation energy or thermal conductivity was compared.", "properties": {"density": {"bar": "met", "least_change_taken_as_resolved": "12%"}, "Young's modulus": {"bar": "missed, with an error in a change of 21% (23% among films), against a bar of 11% and 64% for predicting no change", "least_change_taken_as_resolved": "26%"}, "refractive index": {"bar": "missed, with an error in a change of 4.1% among films, against a bar of 3.5% and 19% for predicting no change", "least_change_taken_as_resolved": "7%"}, "dielectric constant κ": {"bar": "missed, with an error in a change of 37% (45% among films), against a bar of 15% and 90% for predicting no change", "least_change_taken_as_resolved": "57%"}, "Tauc gap": {"bar": "missed, with an error in a change of 23%, against a bar of 9% and 39% for predicting no change", "least_change_taken_as_resolved": "26%"}, "mean bond length": {"bar": "missed, with an error in a change of 2.7% among films, against a bar of 2% and 22% for predicting no change", "least_change_taken_as_resolved": "4%"}, "mean coordination number": {"bar": "missed, with an error in a change of 13% (15% among films), against a bar of 10% and 69% for predicting no change", "least_change_taken_as_resolved": "17%"}}}, "caution": "Some of these results are doubtful; see the notes after them.", "density_g_per_cm3": {"mean": 2.201, "standard_error": 0.037, "cells": 6}, "youngs_modulus_gpa": {"mean": 68.606, "standard_error": 4.723, "cells": 6}, "refractive_index": {"mean": 1.564, "standard_error": 0.012, "cells": 4}, "static_dielectric_constant": {"mean": 4.323, "standard_error": 0.1, "cells": 4}, "tauc_gap_ev": {"mean": 6.283, "standard_error": 0.441, "cells": 4}, "mean_coordination": {"mean": 3.535, "standard_error": 0.022, "cells": 6}, "mean_bond_length_angstrom": {"mean": 1.562, "standard_error": 0.001, "cells": 6}, "formation_energy_ev_per_atom": {"mean": -2.342, "standard_error": 0.013, "cells": 6}, "reuss_lower_bound_on_youngs_modulus_gpa": 58.0, "neighbours": {"B": {"N": {"number": 0.957, "median_distance_angstrom": 1.454}, "O": {"number": 1.935, "median_distance_angstrom": 1.368}}, "N": {"B": {"number": 1.156, "median_distance_angstrom": 1.454}, "Si": {"number": 1.636, "median_distance_angstrom": 1.727}}, "O": {"B": {"number": 0.621, "median_distance_angstrom": 1.368}, "Si": {"number": 1.393, "median_distance_angstrom": 1.621}}, "Si": {"N": {"number": 0.947, "median_distance_angstrom": 1.727}, "O": {"number": 3.038, "median_distance_angstrom": 1.621}}}, "spectrum": {"note": "Near and below the gap it includes the defect states that so fast a quench leaves.", "photon_energy_ev": [5.3, 5.8, 6.3, 6.8, 7.3, 7.8, 8.3, 8.8, 9.3], "epsilon_2": [0.005, 0.015, 0.066, 0.183, 0.575, 0.624, 0.831, 1.189, 1.449]}, "notes_on_the_results": {"known_limit": "Over the 6 cells of amorphous Si₅₉B₄₁ oxynitride with 21% N, 11 of the 93 B atoms have only two neighbours. The learned potential's fast quench often leaves such atoms, so boron's coordination here, and the properties that depend on it, needn't be a real glass's.", "remarks": ["HSE06's highest filled and lowest empty levels at Γ, which may be a defect's, lie 5.29, 5.70, 4.84, 4.23 eV apart in the cells. It puts the six levels on each side of the gap 0.95 eV further apart, on average, than r²SCAN does.", "Tauc's line is fitted to the cells' mean r²SCAN spectrum of independent electrons, raised by that much, where α is 30,000 to 100,000 cm⁻¹. α first reaches 10,000 cm⁻¹ at 6.25 eV and 100,000 cm⁻¹ at 7.20 eV.", "The cells' own indices are 1.551, 1.586, 1.582, 1.537, and those cells' mean density is 2.216 g/cm³."]}, "run_times": ["melt and quench on the learned potential PET-MAD-S 1.6 (with VASP's single points, to correct its pressure), 6 runs (97 to 102 atoms): 5,402 to 10,629 s each on 4 vCPUs (AMD EPYC, Intel Xeon).", "r²SCAN+rVV10 relaxation in VASP, 6 runs (97 to 102 atoms): 286 to 490 s each on 16 vCPUs (AMD EPYC, Intel Xeon).", "r²SCAN response to a field in VASP, 4 runs (97 to 102 atoms): 964 to 1,511 s each on 16 vCPUs (AMD EPYC, Intel Xeon).", "r²SCAN+rVV10 force constants in VASP, 4 runs (97 to 102 atoms): 410 to 1,355 s each on 16 vCPUs (AMD EPYC).", "r²SCAN+rVV10 elastic constants in VASP, 6 runs (97 to 102 atoms): 599 to 1,334 s each on 16 vCPUs (AMD EPYC, Intel Xeon).", "HSE06 levels in VASP, 4 runs (97 to 102 atoms): 74 to 149 s each on 16 vCPUs (AMD EPYC, Intel Xeon).", "r²SCAN optical spectrum in VASP, 4 runs (97 to 102 atoms): 458 to 1,036 s each on 16 vCPUs (AMD EPYC, Intel Xeon).", "r²SCAN response to a field in VASP (again, by damped steps, as the Born charges had missed their sum rule), 2 runs (97 to 102 atoms): 1,920 to 2,300 s each on 16 vCPUs (AMD EPYC)."]}